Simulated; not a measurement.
{"reaction": "TaCl5(CO) → TaCl5 + CO", "what": "Loss of CO from carbonylpentachlorotantalum as a neutral molecule, in the gas", "ligands": {"CO": "carbonyl"}, "about": "Each species is calculated as one uncharged molecule in vacuum, in its lowest form found, whatever its form in a real solid, liquid or vapour. Molecules are chosen to fill series, and some have never been made.", "series": ["Loss of CO from MCl5(CO) as a neutral molecule, in the gas", "Loss of L from TaCl5L as a neutral molecule, in the gas"], "method": {"program": "The DFT code, in Gaussian basis sets, with all electrons and scalar relativity (X2C).", "structures": "Shapes, conformers and spins were searched with the learned potential OrbMol-v2. The lowest few of each spin were then relaxed in PBE0-D3(BJ), which also gave the harmonic vibrations. That used x2c-TZVPPall on C and H, and the energies' basis on other atoms.", "energies": "Single points on those structures, each with a search for lower electronic states, in x2c-TZVPPall (quadruple zeta from K on) with added diffuse functions, and with no counterpoise correction. Open shells are unrestricted, and so is a singlet where that lowers it. Each species has the spin that is lowest in ωB97M-V, which is the main method. ωB97M(2) is a double hybrid.", "CCSD(T)": "On restricted Hartree–Fock orbitals, in x2c-TZVPPall, plus MP2's change on going to x2c-QZVPPall with added diffuse functions. Hf to Hg instead have cc-pwCVTZ-PP and cc-pwCVQZ-PP, with core potentials. The valence is correlated, with any shells just under it, and the rest is frozen. It isn't extrapolated to a complete basis.", "thermal_terms": "An ideal gas at 1 bar, of rigid rotors with PBE0-D3(BJ)'s unscaled harmonic vibrations. The entropy of modes under about 100 cm⁻¹ is damped by Grimme's formula. Only one conformer counts, so entropies and free energies of floppy molecules are rough. All the methods share these terms, and the spin–orbit shift.", "charges_and_bond_orders": "Intrinsic charges and spin populations come from the DFT code's own form of intrinsic atomic orbitals, and bond orders are Wiberg–Mayer indices in similar orbitals.", "spin_orbit_coupling": "Its shift is that of self-consistent two-component PBE0, in a triple-zeta basis with spin–orbit core potentials on heavy atoms. A light degenerate radical has its first-order lowering instead, and a free F, Cl or Br atom has its hydride's shift plus that lowering (an atom's from the DFT code's built-in PBE atom)."}, "check_against_measurements": "This reaction counts as unchecked, as the check had too few cases like it. On 25 measured binding enthalpies of neutral ligands (mostly CO on transition metals, and amines and ethers on group 13), ωB97M-V is off by a mean of 13 kJ/mol (12%), and misses the marks that were set beforehand.", "check_of_the_search": "Of 139 random reactions that were searched again, with 2.5 times the effort and other random starts, 0 of 263 species and 2 of 32 saddles came out over 4 kJ/mol lower. The largest fall in a barrier was 41 kJ/mol (13%). The reaction enthalpies moved by a mean of 0.1 kJ/mol (0.04%). That leaves out 1 whose repeat hadn't ended.", "products_less_reactants": {"enthalpy_at_298_K_kJ_per_mol": {"ωB97M-V": 32.6, "PBE0-D3(BJ)": 41.6, "r²SCAN-D4": 42.2, "ωB97M(2)": 38.6, "CCSD(T)": 33.6}, "agreement": "The 5 values agree on its sign. They span 10 kJ/mol, or 29% of ωB97M-V's.", "its_parts_kJ_per_mol": {"ωB97M-V electronic energy": 38.5, "spin–orbit shift": -0.6, "PBE0-D3(BJ) zero-point energy": -6.6, "heating to 298 K": 1.3}, "PBE0-D3(BJ)_entropy_at_298_K_J_per_mol_K": 144, "ωB97M-V_Gibbs_energy_at_1_bar_kJ_per_mol": {"298 K": -10, "500 K": -40, "700 K": -69}, "D3(BJ)_dispersion's_part_of_PBE0's_value_kJ_per_mol": 10.8}, "the_broken_bond_in_PBE0-D3(BJ)": {"ligand": "CO", "distances_Å": {"Ta–C": 2.359}, "bond_order": 0.38, "relaxed_force_constant_N_per_m": 76, "ligand's_intrinsic_charge_e": 0.13, "ligand's_Bader_charge_e": 0.02, "electronic_energy_to_part_the_unrelaxed_fragments_kJ_per_mol": 68, "their_relaxation_afterwards_kJ_per_mol": {"the rest": -21, "the ligand": 0}}, "ceilings_on_the_rate": {"method": "A rough ceiling, as no path was searched: the equilibrium constant, times the rate at which the two products would rejoin if every collision of hard spheres 5 Å across did so, and at most kT/h. A barrier to rejoining, a change of spin or the need to line up makes the real rate lower, perhaps by powers of ten. It's the forward rate alone, in the high-pressure limit, so a small molecule at a reactor's pressure can be far slower, and a surface far faster. The rates aren't checked against measurements, and an error of 10 kJ/mol changes one 8-fold at 300 °C. The methods share their entropies, whose error can be tenfold too, and isn't in the spread.", "200 °C": {"log10_of_the_rate_per_s": {"ωB97M-V": 13.0, "PBE0-D3(BJ)": 12.9, "r²SCAN-D4": 12.8, "ωB97M(2)": 13.0, "CCSD(T)": 13.0}, "spread_across_methods_in_powers_of_ten": 0.2, "at the cap that kT/h sets": ["ωB97M-V", "ωB97M(2)", "CCSD(T)"]}, "300 °C": "In every method it's at the cap that kT/h sets, 10^13.1 per s, so the energies don't limit it.", "400 °C": "In every method it's at the cap that kT/h sets, 10^13.1 per s, so the energies don't limit it."}, "species": [{"species": "TaCl5(CO)", "name": "carbonylpentachlorotantalum", "formula": "CCl5OTa", "spin": "singlet", "starts_relaxed": {"by the learned potential": 32, "by DFT, until clearly higher": 4}, "in_PBE0-D3(BJ)": {"bonds_to_the_centre": [{"ligand": "Cl", "count": 4, "distances_Å": {"Ta–Cl": 2.322}, "bond_order": 0.92, "relaxed_force_constant_N_per_m": 207, "ligand's_intrinsic_charge_e": -0.29}, {"ligand": "Cl", "count": 1, "distances_Å": {"Ta–Cl": 2.254}, "bond_order": 1.08, "relaxed_force_constant_N_per_m": 288, "ligand's_intrinsic_charge_e": -0.21}, {"ligand": "CO", "count": 1, "distances_Å": {"Ta–C": 2.359}, "bond_order": 0.38, "relaxed_force_constant_N_per_m": 76, "ligand's_intrinsic_charge_e": 0.13}], "angles_degrees": {"C–Ta–Cl": [80, 180], "Cl–Ta–Cl": [88, 100, 160]}, "centre's_charge_e": {"intrinsic": 1.24, "Bader": 2.64}, "dipole_moment_D": 1.34, "highest_filled_level_eV": -8.77, "orbital_gap_eV": 5.09, "zero_point_energy_kJ_per_mol": 37.2, "entropy_at_298_K_J_per_mol_K": 452, "strongest_harmonic_infrared_bands_[cm⁻¹,km/mol]": [[150, 25], [352, 198], [391, 134], [410, 63], [2287, 154]], "atoms_Å": "Ta 0.000 0.000 0.000; Cl 1.363 1.683 -0.837; Cl 0.976 -1.456 -1.523; Cl -0.298 1.287 1.910; Cl -1.916 0.473 -1.089; Cl -0.684 -1.851 1.224; C 2.004 -0.495 1.141; O 2.954 -0.730 1.681"}}, {"species": "TaCl5", "name": "tantalum pentachloride", "formula": "Cl5Ta", "spin": "singlet", "starts_relaxed": {"by the learned potential": 16, "by DFT, until clearly higher": 3}, "in_PBE0-D3(BJ)": {"bonds_to_the_centre": [{"ligand": "Cl", "count": 3, "distances_Å": {"Ta–Cl": 2.264}, "bond_order": 1.07, "relaxed_force_constant_N_per_m": 247, "ligand's_intrinsic_charge_e": -0.23}, {"ligand": "Cl", "count": 2, "distances_Å": {"Ta–Cl": 2.313}, "bond_order": 0.95, "relaxed_force_constant_N_per_m": 227, "ligand's_intrinsic_charge_e": -0.3}], "angles_degrees": {"Cl–Ta–Cl": [90, 120, 180]}, "centre's_charge_e": {"intrinsic": 1.3, "Bader": 2.6}, "dipole_moment_D": 0.01, "highest_filled_level_eV": -9.15, "orbital_gap_eV": 5.49, "zero_point_energy_kJ_per_mol": 17.2, "entropy_at_298_K_J_per_mol_K": 399, "strongest_harmonic_infrared_bands_[cm⁻¹,km/mol]": [[140, 9], [166, 10], [371, 182], [409, 194]], "atoms_Å": "Ta 0.000 0.000 0.000; Cl -1.525 -1.192 -1.175; Cl 1.696 -1.302 -0.883; Cl 0.947 1.844 -0.910; Cl -1.696 1.304 0.880; Cl 0.581 -0.656 2.087"}}, {"species": "CO", "name": "carbon monoxide", "formula": "CO", "smiles": "[C-]#[O+]", "spin": "singlet"}], "run_times": ["search over shapes, conformers and spins, with the learned potential OrbMol-v2, 3 runs (2 to 8 atoms): 11 to 31 s each on 4 vCPUs (AMD EPYC, Intel Xeon).", "PBE0-D3(BJ) relaxations and vibrations, in the DFT code (8 atoms): 630 s on 8 vCPUs (AMD EPYC).", "single points in four functionals, with PBE0's charges and bond orders, in the DFT code (8 atoms): 113 s on 8 vCPUs (AMD EPYC).", "PBE0-D3(BJ) relaxations and vibrations, in the DFT code, 2 runs (2 to 6 atoms): 6 to 386 s each on 4 vCPUs (AMD EPYC).", "single points in four functionals, with PBE0's charges and bond orders, in the DFT code, 2 runs (2 to 6 atoms): 9 to 61 s each on 4 vCPUs (AMD EPYC).", "PBE0 single points without and with spin–orbit coupling, in the DFT code, 3 runs (2 to 8 atoms): 3 to 23 s each on 4 vCPUs (AMD EPYC).", "CCSD(T) in a triple-zeta basis, and MP2 in a quadruple-zeta one, in the DFT code, 2 runs (6 to 8 atoms): 49 to 407 s each on 16 vCPUs (AMD EPYC, Intel Xeon).", "CCSD(T) in a triple-zeta basis, and MP2 in a quadruple-zeta one, in the DFT code (2 atoms): 3 s on 4 vCPUs (AMD EPYC).", "PBE0-D3(BJ) single points of the two unrelaxed fragments, in the DFT code (6 atoms): 47 s on 4 vCPUs (AMD EPYC)."]}